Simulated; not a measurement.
{"formula": "K2Fe(CO3)2", "space_group": "C2/m", "property": "magnetic ground state among collinear orders", "method": {"name": "r²SCAN+U (U = 2.5 eV on Fe)", "program": "dft", "known_error": "On oxides and halides with a U in our tests, it told rightly whether a magnet has a net moment or is an antiferromagnet in 158 of 184, missed measured ordered moments by 0.3 μB on average, and gave an order to 10 of 11 that really have none. Its competing phases and elements may have used any of our builds. Put on one zero, their energies agreed within 0.13 meV per atom in nine of ten, but about one magnetic run in fifty ended in another state."}, "notes": ["The moments are spins alone, and a site's is that within a sphere whose radius is about 0.4 of its atom's shortest bond.", "In our tests on oxides, the gap in r²SCAN with a U missed measured ones by 0.5 eV on average, and was about as often too wide as too narrow.", "With a U, an order of the d orbitals can distort a crystal far more than it really does."], "caution": "Some of these results are doubtful; see the notes after them.", "values": {"magnetic_order": "antiferromagnetic", "kind_of_order_is_decided_in_this_method": true, "net_moment_μB_per_formula_unit": 0.0, "site_moments_μB": {"Fe": [3.49, -3.49]}, "list_of_orders": [{"order": "the ground state's order (spins opposed in 2/3 of the Fe–Fe pairs at 5.22 Å, all at 6.40 Å and half at 6.46 Å)", "energy_meV_per_magnetic_atom": -9.0}, {"order": "spins opposed in 2/3 of the Fe–Fe pairs at 5.22 Å, none at 6.40 Å and half at 6.46 Å", "energy_meV_per_magnetic_atom": -9.0}, {"order": "spins opposed in 2/3 of the Fe–Fe pairs at 5.22 Å, none at 6.40 Å and all at 6.46 Å", "energy_meV_per_magnetic_atom": -7.8}, {"order": "spins opposed in 2/3 of the Fe–Fe pairs at 5.22 Å, all at 6.40 Å and none at 6.46 Å", "energy_meV_per_magnetic_atom": -7.8}, {"order": "parallel spins", "energy_meV_per_magnetic_atom": 0}]}, "structure": {"cell": {"a": 9.026, "b": 5.229, "c": 6.498, "beta": 118.85}, "sites": [["K", "4i", 0.2112, 0, 0.6299], ["Fe", "2a", 0, 0, 0], ["C", "4i", 0.4024, 0, 0.2162], ["O", "4i", 0.2619, 0, 0.2244], ["O", "8j", 0.0259, 0.2863, 0.7803]], "relaxed_in": "r²SCAN+U (U = 2.5 eV on Fe)", "starting_structure": "a calculated one, made by putting other elements into a structure from the Materials Project or the Crystallography Open Database and relaxing it with the learned potential PET-OMat"}, "ground_state": {"method": "r²SCAN+U", "program": "dft", "energy_above_hull_meV_per_atom": 0}, "notes_on_the_results": {"notes": ["By their coarse meshes of k-points, the list's energies can be several meV off.", "The crystal's relaxation began in space group R-3m with 11 atoms in the primitive cell, and didn't keep that symmetry.", "Spins are opposed in 2/3 of the Fe–Fe pairs at 5.22 Å and in all at 6.41 Å. The spins form alternating (100) layers, 4.0 Å apart.", "This is the lowest state found from seven collinear starts. The list's distances and energies, per Fe, are from rougher runs with fewer k-points, on the structure relaxed from parallel spins. With the two compared states relaxed and with the full k-points, this state lies 10.1 meV per Fe below parallel spins. The list leaves out further states, from 0.0 up.", "The electrons with a U may settle in several states, and this is the lowest that a search found in this cell. The orbitals with a U have less symmetry than the starting structure, and the atoms were free to follow."]}}